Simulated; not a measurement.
{"formula": "Nb5B2Sb", "space_group": "I4/mcm", "property": "Bader charges", "method": {"name": "r²SCAN, with Bader's analysis of the density", "program": "our DFT code", "known_error": "In our tests on over 100 crystals, our DFT code's and VASP's mean charges of an element differed by 0.01 e in the median, and by about 0.3 e at most, in perchlorates, where our DFT code's match a calculation with all the electrons."}, "notes": ["Sites are numbered by element in the order of the structure's list, and are given only where an element's atoms differ by 0.05 e or more.", "A Bader charge is not an oxidation state: in a salt it's usually smaller, and in an alloy it also counts how the atoms share the space.", "Our own script averages the atoms' charges, and gives any maximum of the density on a bond between two like atoms of a non-metal or metalloid to those atoms.", "Electrons between the atoms, as in an electride, count as an atom's unless the density has a maximum there.", "The values leave out spin–orbit coupling."], "structure": {"cell": {"a": 6.392, "c": 11.981}, "sites": [["Nb", "4c", 0, 0, 0], ["Nb", "16l", 0.1636, 0.6636, 0.1307], ["B", "8h", 0.378, 0.878, 0], ["Sb", "4a", 0, 0, 0.25]], "relaxed_in": "r²SCAN", "starting_structure": "a calculated one from the Alexandria database"}, "values": {"mean_charges_e": {"Nb": 0.83, "B": -1.38, "Sb": -1.41}, "charges_of_unlike_sites_e": {"Nb1": 0.7, "Nb2": 0.87}, "mean_basin_volumes_Å3": {"Nb": 15.1, "B": 11.7, "Sb": 23.5}}, "ground_state": {"method": "r²SCAN", "program": "our DFT code", "energy_above_hull_meV_per_atom": 52, "magnetic_order": "none"}, "run_times": {"this_property": ["Our DFT code, r²SCAN single point with Bader charges (16 atoms, 432 k-points): 70 s on 4 vCPUs (Intel Xeon)."]}}